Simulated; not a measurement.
{"formula": "KCN", "space_group": "Pmmn", "property": "relaxed structure and ground state", "method": {"name": "MS2", "program": "VASP 6.6.1", "in_general": "The crystal is relaxed with density functional theory in VASP, a plane-wave PAW code, using MS2, a meta-GGA functional, with spin. DFT starts from a learned potential's guess (PET-MAD or PET-OMat) where that lies near the starting structure, and from the starting structure too where the guess goes far. A few collinear magnetic orders are tried wherever a moment survives, and the relaxation keeps the starting symmetry unless such an order lowers it. All this is at 0 K, for perfectly ordered crystals, without zero-point energy, spin–orbit coupling, a Hubbard U or long-range dispersion forces. VASP gives the energies, forces and stresses, and our own optimiser moves the atoms and the cell, with the stress corrected for the finite cutoff. In our tests, runs on one structure settled in states up to 0.17 eV per atom apart, and volumes were up to 8% too small.", "caveats": ["At room temperature it is cubic, with its CN ions oriented at random. This is the ordered orthorhombic form that it takes when cold."]}, "structure": {"origin_choice": 2, "cell": {"a": 4.21, "b": 6.097, "c": 5.293}, "sites": [["K", "2a", 0.25, 0.25, 0.2251], ["C", "2b", 0.25, 0.75, 0.3587], ["N", "2b", 0.25, 0.75, 0.1375]], "relaxed_in": "MS2", "starting_structure": "a calculated one from the Materials Cloud three-dimensional crystals database, as copied in the data set Massive Atomic Diversity", "before_relaxation": {"space_group": "Pmmn", "origin_choice": 2, "cell": {"a": 4.145, "b": 6.061, "c": 5.267}, "sites": [["K", "2a", 0.25, 0.25, 0.2275], ["C", "2b", 0.25, 0.75, 0.3602], ["N", "2b", 0.25, 0.75, 0.1366]]}}, "values": {"volume_Å3_per_atom": 22.64, "density_g_per_cm3": 1.59, "formation_energy_eV_per_atom": -0.306, "band_gap_eV": 5.92, "least_direct_gap_eV": 6.14, "magnetic_order": "none"}, "notes_on_the_results": {"notes": ["Relaxed KCN: space group Pmmn, 6 atoms in the primitive cell, 22.64 Å³ per atom, 1.59 g/cm³", "Neighbours: K has 4 N (2 at 2.85 and 2 at 3.08 Å) and 4 C (2 at 3.05 and 2 at 3.13 Å) [2 more C at 3.74 Å]. C has 1 N at 1.17 Å and 4 K (2 at 3.05 and 2 at 3.13 Å). N has 1 C at 1.17 Å and 4 K (2 at 2.85 and 2 at 3.08 Å).", "Formation energy: −0.306 eV per atom, from bcc K (space group Im-3m), graphite (space group P6_3/mmc) and N₂ molecules.", "Magnetism: no moments survive from a start with parallel spins.", "Band gap (MS2): 5.92 eV, indirect, from the zone-boundary point k = (0, 0, 0.5) to Γ. The least direct gap is 6.14 eV, at a point near k = (0, 0, 0.27). Here k is in the reciprocal axes of the conventional cell."]}, "run_times": {"this_calculation": ["VASP, MS2 single point, 2 runs (6 atoms): 89 s (144 k-points) and 1.7 min (36 k-points, spin-polarised, light settings) on 4 vCPUs.", "The learned potential PET-OMat, finite-difference Hessian to precondition DFT's relaxation (6 atoms): 10 s on 4 vCPUs (AMD EPYC).", "VASP, MS2 relaxation (6 atoms, 36 k-points, 3 steps): 1.9 min on 4 vCPUs (AMD EPYC).", "VASP, MS2 single point with band energies (6 atoms, 72 k-points, bands at 151 k-points): 6.2 min on 4 vCPUs (Intel Xeon).", "Together these used 46 vCPU-minutes."]}}